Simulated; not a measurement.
{"formula": "CuAl3P2Se2", "space_group": "P-4m2", "property": "point defect", "of": {"defect": "P on Se's site"}, "method": {"name": "HSE06 supercell at one k-point, with the atoms held where r²SCAN left them after a search in PBEsol, and corrected for its size", "program": "VASP 6.6.1, with our DFT code for the band gap and the permittivities, and pydefect 0.10.1 for the correction"}, "notes": ["Charges from +1 to −1 were calculated, in a supercell of 64 atoms whose images lie 11.0 Å apart. There, at one mean-value k-point, away from Γ, VASP relaxed nine defect structures with PBEsol, and then, with r²SCAN, the best at each charge that the defect held. A relaxation stops, often at its first step in the second functional, once it is predicted to gain under 4 meV more in the first or 8 meV in the second, and that gain is counted. One that runs out of steps may have up to 50 meV left. The size correction (after Kumagai and Oba) uses a static permittivity of 9.1 to 9.2 by axis.", "Only the nearest neighbours are listed, so longer bonds may be left out.", "The remaining notes are on the crystal's structure and ground state.", "r²SCAN puts Cu's and Ag's filled d levels too high, so such a compound's gap is typically 0.6 to 1.1 eV too narrow, and can close."], "caution": "Some of these results are doubtful; see the notes after them.", "values": {"host_band_gap_eV": 1.91, "stable_charges": [0, -1], "transition_levels": [{"charges": "0/-1", "above_valence_band_eV": null, "below_conduction_band_eV": null}]}, "structure": {"cell": {"a": 3.891, "c": 11.126}, "sites": [["Cu", "1a", 0, 0, 0], ["Al", "1d", 0, 0, 0.5], ["Al", "2f", 0.5, 0.5, 0.2558], ["P", "2g", 0, 0.5, 0.3773], ["Se", "2g", 0, 0.5, 0.8731]], "relaxed_in": "r²SCAN", "starting_structure": "a calculated one, made by putting other elements into a structure from the Materials Project or the Crystallography Open Database and relaxing it with the learned potential PET-OMat"}, "ground_state": {"method": "r²SCAN", "program": "our DFT code", "energy_above_hull_meV_per_atom": 6, "magnetic_order": "none"}, "notes_on_the_results": {"notes": ["VASP then ran HSE06 on three of the defect's structures and on the perfect cell, with the atoms held. Those are the states that were stable in r²SCAN or might become so, and the hybrid hasn't tested any other charge. The valence-band top is the perfect cell's highest level, moved by r²SCAN's step from its k-point to the true top, and the gap of 1.9 eV is HSE06's by our DFT code.", "A carrier that is widely spread in r²SCAN isn't shown to be localised in the hybrid. In so small a cell its exchange with itself and the size correction then make its level too deep, so that isn't settled. In our tests such acceptors came out 0.15 to 0.35 eV deeper than measured.", "As the Fermi level rises through the gap, the defect's charge goes from 0 to −1. (0/−1) isn't settled, and came out 0.83 eV above the valence-band top and 1.07 eV below the conduction-band bottom. No positive state was found to be stable in the gap (though the crossing (+1/0) lies only 0.06 eV inside the valence band).", "Counting from the valence-band top, the study from r²SCAN's energies, in the same gap, has (0/−1) at 0.43 eV.", "At a charge of −1, it has 2 Cu at 2.23 Å and 2 Al at 2.29 Å, where Se had 2 Cu at 2.40 Å and 2 Al at 2.42 Å. At a charge of 0, with one unpaired electron and 81% of the atoms' spin on one P, two Cu and two Se, it has 2 Cu at 2.25 Å and 2 Al at 2.32 Å, where Se had 2 Cu at 2.40 Å and 2 Al at 2.42 Å."], "on_the_method": {"known_error": "This sort of defect wasn't checked systematically, but donors' levels deeper than 0.1 eV were 0.3 eV from measured ones on average, and anion vacancies' 0.5 eV."}}, "run_times": {"this_property": ["Our DFT code, r²SCAN single point (8 atoms, 50 k-points): 7 s on 4 vCPUs (AMD EPYC).", "Our DFT code, HSE06 single point with band energies (8 atoms, 147 k-points, bands at 3 k-points): 71 s on 16 vCPUs (AMD EPYC).", "Our DFT code, r²SCAN single point with band energies (8 atoms, 128 k-points, bands at 4 k-points): 8 s on 4 vCPUs (AMD EPYC).", "Our DFT code, r²SCAN DFPT Γ-point phonons, permittivity and Born charges with their ground state (8 atoms, 128 k-points, further k-points of its own for the field's response): 35 s on 16 vCPUs (AMD EPYC).", "pydefect, finite-size charge corrections, 15 runs: 2 to 3 s each on 4 vCPUs, summing to 36 s.", "Its runs, timed or not, include those on the perfect crystal, and the semilocal search for the defect's structures."]}}